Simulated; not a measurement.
{"formula": "NiRu3P2", "space_group": "Pmc2_1", "property": "electric field gradients and quadrupole couplings", "method": {"name": "r²SCAN", "program": "our DFT code", "known_error": "In our tests on 74 crystals, 83 quadrupole couplings of various elements lay typically 10% from the measured ones, and within 25% four times in five, though small ones can be far off."}, "notes": ["The gradients are for atoms at rest. Vzz is the tensor's principal value of largest size. A coupling is the size of eQVzz/h, for the isotope's tabulated quadrupole moment Q (Stone, IAEA, INDC(NDS)-0833, 2021). A site's number counts its element's sites in the structure's order.", "The gradient at Ni is less sure than the known error says. In our repeats of gradients over 0.3 × 10²¹ V/m² that passed our other checks, our DFT code's and VASP's sizes differed by over a quarter at 17 of 48 sites of Ni and 12 of 44 of Ir, against 4% of all others."], "caution": "Some of these results are doubtful; see the notes after them.", "structure": {"cell": {"a": 3.855, "b": 6.984, "c": 5.616}, "sites": [["Ni", "2a", 0, 0.0733, 0], ["Ru", "2a", 0, 0.3177, 0.3887], ["Ru", "2b", 0.5, 0.1647, 0.6854], ["Ru", "2b", 0.5, 0.4301, 0.0549], ["P", "2a", 0, 0.3561, 0.7964], ["P", "2b", 0.5, 0.147, 0.2771]], "relaxed_in": "r²SCAN", "starting_structure": "a calculated one, made by putting other elements into a structure from the Materials Project or the Crystallography Open Database and relaxing it with the learned potential PET-OMat"}, "values": {"sites": {"Ni": {"Vzz_1e21_V_per_m2": -1.53, "asymmetry": 0.91, "Vzz_axis": "at 57° to its shortest bond (to P)", "isotope": "61Ni", "quadrupole_coupling_size_MHz": 6.01, "highest_NQR_line_MHz": 3.39}, "Ru1": {"Vzz_1e21_V_per_m2": 1.81, "asymmetry": 0.07, "isotope": "101Ru", "quadrupole_coupling_size_MHz": 20.1, "highest_NQR_line_MHz": 6.03}, "Ru2": {"Vzz_1e21_V_per_m2": 3.13, "asymmetry": 0.14, "isotope": "101Ru", "quadrupole_coupling_size_MHz": 34.8, "highest_NQR_line_MHz": 10.4}, "Ru3": {"Vzz_1e21_V_per_m2": 5.07, "asymmetry": 0.03, "isotope": "101Ru", "quadrupole_coupling_size_MHz": 56.4, "highest_NQR_line_MHz": 16.9}, "P1": {"Vzz_1e21_V_per_m2": -2.3, "asymmetry": 0.34}, "P2": {"Vzz_1e21_V_per_m2": -3.36, "asymmetry": 0.41}}}, "ground_state": {"method": "r²SCAN", "program": "our DFT code", "energy_above_hull_meV_per_atom": 112, "magnetic_order": "none"}, "notes_on_the_results": {"notes": ["By Löwdin's projections, Ni's d orbitals hold 8.89 electrons, and dxy + dx²−y² − (dxz + dyz)/2 − dz² is −0.07, with z along the axis of Vzz. These counts move charge from anions to cations, so they compare only between sites with like neighbours, and to about 0.03 electron. A positive imbalance makes Vzz more positive, but uneven p orbitals, which aren't counted, often outweigh it.", "At Ru1, Ru2, Ru3, P1 and P2, a coarser mesh of k-points may change the gradient by up to a quarter, or by 0.04 × 10²¹ V/m² where it is small.", "Where the asymmetry is near 1, Vzz's sign and axis say little."]}, "run_times": {"this_property": ["Our DFT code, r²SCAN single point with electric field gradients (12 atoms, 1,260 k-points): 47 s on 16 vCPUs (Intel Xeon).", "Our DFT code, r²SCAN single point with electric field gradients (12 atoms, 540 k-points): 46 s on 4 vCPUs (AMD EPYC).", "Our DFT code, r²SCAN single point (12 atoms, 540 k-points): 73 s on 4 vCPUs (AMD EPYC).", "Together these used 20 vCPU-minutes."]}}